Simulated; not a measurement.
{"property": "adsorption energy", "adsorbate": "SiMe3(NEt2)", "adsorbate_name": "(diethylamino)trimethylsilane", "adsorbate_formula": "C7H19NSi", "surface": "α-cristobalite SiO₂(101) with 4.9 single silanols per nm²", "series": ["Adsorption of trimethylsilyl compounds, Me3SiX, on α-cristobalite SiO₂(101) with 4.9 single silanols per nm², changing the group X", "Adsorption of SiMe3(NEt2) on hydroxylated crystalline oxides, changing the oxide", "Adsorption of SiMe3(NEt2) on the metals, nitrides and oxides that meet in selective deposition, changing the surface"], "definition": "The energy of the slab with one adsorbate, less those of the relaxed clean slab and the free adsorbate, so that a negative one means binding. It has no zero-point, thermal or spin–orbit term.", "method": "Plane-wave PAW DFT, with a dipole correction and Gaussian smearing of 0.01 eV, extrapolated to none. r²SCAN+rVV10 relaxed the slabs at a cutoff of 570 eV with the Γ point. rev-vdW-DF2, RPBE-D3, HSE06-D3 and ωB97M-V are self-consistent single points on those structures, at 510 eV (570 for ωB97M-V). D3 is the dftd3 library's, with zero damping for RPBE and Becke–Johnson damping for HSE06. The free adsorbate is in a box, at Γ, relaxed from a conformer that the learned potential OrbMol chose. The DFT code's cutoffs are the middle of a smooth edge, and its single points have its search for lower electronic states. The slab's runs have no spin, and that with the adsorbate was tested for a magnetic state.", "slab": "The slab was cut from the bulk crystal, with two sheets of tetrahedra. Its lowest layers are held at the bulk's places, and their cut bonds are capped with H. Its top was annealed with the learned potential PET-MAD-S 1.6, and r²SCAN+rVV10 then chose among several forms. Its cell has 64 O, 32 Si and 16 H, and one adsorbate on one side, which is 0.61 per nm².", "search": "The learned potential PET-MAD with D3 and another learned potential proposed poses from 240 starts and 48 further moves. DFT took a few steps in 10 trials, and went on to relax 5. The search was for the whole molecule, and didn't look for its reactions, whose products may lie much lower. Starts were put in contact, so a barrier may lie between the gas and a structure here.", "known_errors": "Against 14 measured energies of small molecules on hydroxylated silica, r²SCAN+rVV10 failed our check. It missed them by 0.51 eV on average (95% of their mean), mostly binding too strongly, and changes between like cases by 0.30 eV (326%). The other methods' errors in the energies were 83% in rev-vdW-DF2, 78% in RPBE-D3, 101% in HSE06-D3 and 93% in ωB97M-V. All but one of those cases set a powder against the best site of a small patch of glass, which has deep hollows and strained Si. They leave out additions across a Si–O bond, by a rule made after the first results. On quartz, the one crystal, r²SCAN+rVV10's error was 5%. None of those adsorbates had Si. In 76 adsorptions of molecules on silicon and, less often, its oxide and nitride, mostly weak ones, the mean differences from our values corrected to CCSD(T) were 8% (0.05 eV) for r²SCAN+rVV10, 10% for rev-vdW-DF2, 12% for ωB97M-V, 15% for RPBE-D3 and 17% for HSE06-D3. In 70 random cases, two searches that were at least as thorough as this one differed by over 0.05 eV in five (by up to 1.2 eV, or about 50%), and in a sixth only one of them found a minimum with the molecule whole. So a lower structure is missed in a few per cent or more. In 25 cases, 1.3 to 2 times the area moved the energy by 0.02 eV on average (1%), and 0.19 at most. In 27 cases on nine crystalline faces, a slab half as thick again moved it by 0.01 eV on average (1%) and 0.08 at most, but on rutile TiO₂(110) the thickness moved it by up to 0.3 eV (12%).", "adsorption_energy_eV": {"r²SCAN+rVV10": -1.02, "rev-vdW-DF2": -0.93, "RPBE-D3": -0.97, "HSE06-D3": -1.03, "ωB97M-V": -0.99}, "agreement": "The 5 functionals agree on the sign. They span 0.10 eV, or 10% of r²SCAN+rVV10's value.", "log10_of_the_desorption_rate_per_s": {"about": "Only an estimate, which takes the binding energy for the barrier. Its prefactor of 1e16 per second is assumed, and could be off by two or three powers of ten. Each 0.1 eV of error in the energy is about another, and r²SCAN+rVV10 mostly binds too strongly, so the true rate is probably higher, and may lie outside the range. A reaction may come first.", "150 °C": {"r²SCAN+rVV10": 4, "range_over_the_functionals": [4, 5]}, "300 °C": {"r²SCAN+rVV10": 7, "range_over_the_functionals": [7, 8]}}, "in_r²SCAN+rVV10": {"geometry": {"about": "A bond here is a distance within 0.4 Å of the sum of two covalent radii, or 0.3 Å with H.", "binding": "No atom of it is within bonding distance of the surface. It accepts 1 hydrogen bond.", "hydrogen_bonds_ang": [{"surface O–H···N": 1.61}], "height_of_its_lowest_C_over_the_outermost_O_ang": 1.12, "its_most_changed_bonds_free_and_adsorbed_ang": {"Si–N": [[1.728, 1.779]], "C–N": [[1.454, 1.477], [1.457, 1.48]], "Si–C": [[1.868, 1.858], [1.877, 1.871], [1.872, 1.867]]}, "largest_move_in_the_slab_but_for_H_ang": {"O": 0.34}, "shortest_distance_to_its_periodic_images_ang": 6.55}, "parts_of_the_energy_eV": {"straining_the_slab": 0.23, "straining_the_adsorbate": 0.1, "joining_the_two_in_those_shapes": -1.35}, "rVV10's_term_within_the_whole_eV": -0.46, "bader_charges_e": {"net_on_the_adsorbate's_atoms": 0.11, "at_its_closest_bonds_before_and_after": {"surface H (which had bonds to 1 O)": [0.62, 0.62], "adsorbate N (which had bonds to 2 C and 1 Si)": [-1.53, -1.47]}}, "dipole_of_the_free_adsorbate_debye": 0.35, "shift_of_the_vacuum_level_on_adsorption_eV": -0.47, "structure": {"about": "In Å, from the slab's nearest atom, with z along the outward normal.", "cell_ang": [[12.857, 0.0, 0.0], [-2.052, 12.692, 0.0], [0.0, 0.0, 29.0]], "adsorbate": ["Si -1.80 -1.07 1.65", "C -2.23 -1.43 3.43", "H -1.98 -0.60 4.09", "H -1.73 -2.33 3.81", "H -3.31 -1.60 3.52", "C -2.72 0.46 1.11", "H -2.59 1.30 1.80", "H -2.41 0.78 0.12", "H -3.80 0.25 1.06", "C -2.23 -2.53 0.58", "H -1.97 -2.35 -0.47", "H -3.31 -2.68 0.62", "H -1.75 -3.45 0.91", "C 1.79 0.86 2.05", "C 0.44 0.25 2.42", "N -0.07 -0.73 1.44", "C 0.85 -1.85 1.17", "C 1.19 -2.73 2.37", "H 2.02 1.67 2.74", "H 2.60 0.14 2.10", "H 1.78 1.27 1.04", "H 0.51 -0.20 3.42", "H -0.30 1.05 2.49", "H 0.39 -2.47 0.39", "H 1.77 -1.45 0.74", "H 1.68 -2.16 3.16", "H 0.30 -3.20 2.79", "H 1.87 -3.52 2.06"], "nearest_atoms_of_the_slab": ["H 0.00 0.00 0.00", "H 3.62 -0.44 -0.51", "H -5.38 -3.64 -0.51", "O -5.62 -2.70 -0.56", "O 0.11 0.47 -0.92", "O -2.85 1.40 -2.44", "O 3.82 0.51 -0.50", "H 0.07 2.66 -0.54", "O -1.52 -0.80 -2.67", "H -2.50 3.45 -0.54", "O -0.30 -4.11 -1.86", "O -2.88 -4.27 -2.32", "O -1.89 -5.87 -0.54", "O 0.83 -1.73 -2.33", "O -4.02 -0.94 -1.87", "O 3.96 -2.81 -0.86", "O -3.40 3.50 -0.88", "Si -2.98 -0.16 -2.84", "Si -1.55 -5.13 -1.96", "Si 0.74 -3.27 -2.79", "Si -5.28 -1.94 -1.97", "Si 0.00 -0.33 -2.31", "Si -3.65 2.80 -2.34", "O -0.18 3.60 -0.57", "O 2.54 2.06 -2.28", "H 4.87 -2.77 -0.53", "H -1.59 -6.78 -0.45", "H -4.21 -6.00 -0.55"]}}, "orbital_levels_from_the_vacuum_eV": {"about": "A thin slab's edges differ from a thick crystal's, and may be those of either face. An empty level within 1.2 eV of the vacuum is left out.", "r²SCAN+rVV10": {"clean_slab_over_the_whole_zone": {"highest_filled": -8.31, "lowest_empty": -1.59}, "free_adsorbate": {"highest_filled": -4.85}, "with_the_adsorbate_on_the_mesh": {"highest_filled": -5.87, "shares_of_those_on_the_adsorbate": [0.83]}}, "HSE06": {"clean_slab_over_the_whole_zone": {"highest_filled": -9.17, "lowest_empty": -1.4}, "free_adsorbate": {"highest_filled": -5.54}, "with_the_adsorbate_on_the_mesh": {"highest_filled": -6.54, "shares_of_those_on_the_adsorbate": [0.84]}}}, "runs_below": "They are those on the slab with its adsorbate, and any that ran out of memory. The references' had like inputs, and are left out with their warnings. The first steps were stopped after six on purpose, which the DFT code can call a failure.", "run_times": ["relaxations with a learned potential, and not DFT (140 atoms): 59 s on one shared H100.", "search for poses with the learned potential PET-MAD-S 1.6.0 and D3 (140 atoms): 1,307 s on 16 vCPUs (Intel Xeon).", "r²SCAN+rVV10 first steps from several poses in the DFT code, 3 runs (140 atoms): 259 to 529 s each on 8 vCPUs (AMD EPYC).", "r²SCAN+rVV10 relaxation, 5 runs (140 atoms): 215 to 433 s each on 8 vCPUs (AMD EPYC).", "r²SCAN+rVV10 single point, 2 runs (140 atoms): 131 to 251 s each on 8 vCPUs (AMD EPYC).", "rev-vdW-DF2 and RPBE single points (140 atoms): 55 s on 8 vCPUs (AMD EPYC).", "HSE06 single point (140 atoms): 22 s on one H200.", "ωB97M-V single point (140 atoms): 21 s on one H200."]}